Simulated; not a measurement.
{"formula": "Ba6AgI5", "space_group": "C2/m", "property": "electric field gradients and quadrupole couplings", "method": {"name": "r²SCAN+rVV10", "program": "dft", "known_error": "In our tests on 74 crystals, none a known magnet or with a U, 83 quadrupole couplings lay typically 10% from the measured ones, but small ones can be far off, and in four salts with nearly degenerate d orbitals Fe's Mössbauer splittings were mostly 1.6 to 3 times too large."}, "notes": ["The gradients are for atoms at rest. Vzz is the tensor's principal value of largest size. A coupling is the size of eQVzz/h, for the isotope's tabulated quadrupole moment Q (Stone, IAEA, INDC(NDS)-0833, 2021). A site's number counts its element's sites in the structure's order.", "Spin–orbit coupling is left out, which can move the gradients at and beside I. In our tests it moved some heavy elements' by next to nothing, and Bi's in Bi₂Se₃ by over half.", "The gradients are those of the magnetic state, whose order, uneven filling of the orbitals or slight distortion can give a site a gradient or an asymmetry that the structure's symmetry forbids. Where it makes a site's atoms differ, the largest is given. An NQR line leaves out the hyperfine field of that order, which would split it.", "The remaining notes are on the crystal's structure and ground state.", "Without a U, r²SCAN+rVV10 can turn an insulating oxide or halide with moments into a metal.", "r²SCAN+rVV10 can give a metal moments that are too large, or that the real one lacks, and can choose the wrong order."], "structure": {"cell": {"a": 8.608, "b": 14.734, "c": 8.44, "beta": 109.44}, "sites": [["Ag", "2a", 0, 0, 0], ["Ba", "4i", 0.2323, 0, 0.7505], ["Ba", "8j", 0.2353, 0.1582, 0.2351], ["I", "2d", 0, 0.5, 0.5], ["I", "4g", 0, 0.3366, 0], ["I", "4h", 0, 0.179, 0.5]], "relaxed_in": "r²SCAN+rVV10", "starting_structure": "a calculated one from the Alexandria database"}, "values": {"sites": {"Ag": {"Vzz_1e21_V_per_m2": -2.08, "asymmetry": 0.3}, "Ba1": {"Vzz_1e21_V_per_m2": -5.48, "asymmetry": 0.06, "isotope": "137Ba", "quadrupole_coupling_size_MHz": 31.3, "highest_NQR_line_MHz": 15.6}, "Ba2": {"Vzz_1e21_V_per_m2": -5.38, "asymmetry": 0.13, "isotope": "137Ba", "quadrupole_coupling_size_MHz": 30.7, "highest_NQR_line_MHz": 15.4}, "I1": {"Vzz_1e21_V_per_m2": 3.54, "asymmetry": 0.74, "Vzz_axis": "towards a neighbouring Ba", "isotope": "127I", "quadrupole_coupling_size_MHz": 58.8, "highest_NQR_line_MHz": 16.3}, "I2": {"Vzz_1e21_V_per_m2": 1.84, "asymmetry": 0.01, "Vzz_axis": "at 70° to its shortest bond (to Ba)", "isotope": "127I", "quadrupole_coupling_size_MHz": 30.6, "highest_NQR_line_MHz": 9.19}, "I3": {"Vzz_1e21_V_per_m2": -2.42, "asymmetry": 0.44, "Vzz_axis": "at 25° to its shortest bond (to Ba)", "isotope": "127I", "quadrupole_coupling_size_MHz": 40.2, "highest_NQR_line_MHz": 11.6}}}, "ground_state": {"method": "r²SCAN+rVV10", "program": "dft", "energy_above_hull_meV_per_atom": 0, "magnetic_order": "antiferromagnetic"}, "notes_on_the_results": {"notes": ["By Löwdin's projections, I1's p orbital along the axis of Vzz holds 1.74 electrons, and the two across it 1.74 each on average; I2's p orbital along the axis of Vzz holds 1.74 electrons, and the two across it 1.73 each on average; I3's p orbital along the axis of Vzz holds 1.74 electrons, and the two across it 1.74 each on average. These counts move charge from anions to cations, so they compare only between sites with like neighbours, and to about 0.03 electron. In our tests an imbalance of under 0.2 electron followed the gradient poorly.", "At Ag, Ba1 and Ba2, a coarser mesh of k-points may change the gradient by up to a quarter, or by 0.04 × 10²¹ V/m² where it is small."]}, "run_times": {"this_property": ["r²SCAN+rVV10 single point with electric field gradients, 2 runs (24 atoms, spin-polarised): 3.2 min (90 k-points) and 4.9 min (224 k-points) on 16 vCPUs (Intel Xeon).", "r²SCAN+rVV10 single point (24 atoms, 90 k-points, spin-polarised): 4.6 min on 16 vCPUs (Intel Xeon).", "Together these used 3.4 vCPU-hours."]}}